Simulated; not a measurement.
{"formula": "GaAl2Sb3", "space_group": "Cc", "property": "lattice thermal conductivity", "of": {"temperature_K": 300}, "method": {"name": "the phonons' Boltzmann equation with three-phonon, four-phonon and isotope scattering, and wave-like tunnelling between branches, on forces from r²SCAN+rVV10", "program": "The DFT code, phono3py 4.13 and FourPhonon 1.3, with our own scripts for the force constants", "known_error": "In our test of r²SCAN near 300 K on 44 crystals that are bonded in three dimensions, it lay typically 13% above single crystals' measured values and 50% above polycrystals', and one in ten was off by a factor of 2."}, "notes": ["Ga and Al are ordered here on sites with like surroundings, over which a real sample may mix them at random. The conductivity is the ordered model's. Scattering by disorder is left out, so the disordered alloy's may be several times lower, above all where it mixes unlike masses.", "The conductivity is a mean over directions, for the perfect lattice as it is at 0 K, whether or not that survives to this temperature.", "The force constants were fitted to the forces in 142 randomly displaced supercells, with Born charges found by perturbation theory with r²SCAN.", "The strongest bonds set the cubic forces' share, which says little of a loosely held atom.", "The carriers' medians are weighted by the heat that each mode carries, and that of the free path needn't be the product of the other two. These medians follow whichever modes still carry the heat, so more scattering can raise them.", "Branches are counted from the lowest at each wavevector.", "The phonons' mesh has 810 wavevectors, and a listed mode's share of the heat is that of all its equivalent wavevectors together. The modes nearest Γ also stand for the longer waves that the mesh misses, so their shares, and those of the lowest frequencies, depend on the mesh. The four-phonon rates are sampled at random, so the lifetime and share of a mode that is scattered mostly that way can be far off.", "The grains' walls are taken to scatter every phonon. The values by axis within one grain have the bulk crystal's tunnelling.", "This cell is nearly made up of copies of a smaller one, whose branches it folds together, so tunnelling's share isn't settled. In our test, on structures that a learned potential relaxed and with its forces, practically pure MgO, Si and AlN in cells of 16 to 64 atoms got 11 to 25% less conductivity than in their own cells, and up to 22% of it counted as tunnelling, against under 1%.", "An element's sites are numbered in the order in which the structure lists them.", "Wavevectors q are in the reciprocal axes of the conventional cell.", "The values leave out spin–orbit coupling.", "The remaining notes are on the crystal's structure and ground state.", "The gap in r²SCAN+rVV10 is typically 20 to 30% too narrow, by our tests.", "With spin–orbit coupling a gap in r²SCAN+rVV10 is usually too narrow, so it needn't be nearer the real one than the gap without."], "values": {"conductivity_W_per_m_K": 41, "conductivity_by_axis_W_per_m_K": {"a": 42, "b": 40, "c": 40}, "principal_conductivities_W_per_m_K": [39, 40, 43], "isotopically_pure_conductivity_W_per_m_K": 42, "conductivity_in_100_nm_grains_W_per_m_K": 8.5, "conductivity_by_axis_within_one_100_nm_grain_W_per_m_K": {"a": 8.7, "b": 7.9, "c": 8.6}, "frequency_below_which_heat_is_carried_in_100_nm_grains_cm-1": {"50%": 64, "90%": 115}, "percent_of_heat_by_the_lowest_three_branches_in_100_nm_grains": 40, "lattice_thermal_diffusivity_mm2_per_s": 31, "isochoric_heat_capacity_MJ_per_m3_K": 1.32, "heat_carriers": {"median_free_path_nm": 1200, "median_speed_km_per_s": 2.5, "median_lifetime_ps": 490, "percent_of_heat_capacity_that_carries_half_the_heat": 0.67}, "frequency_below_which_heat_is_carried_cm-1": {"50%": 35, "90%": 81}, "percent_of_heat_by_frequency_cm-1": {"0 to 20": 11, "20 to 30": 20, "30 to 40": 31, "40 to 50": 14, "50 to 60": 8, "60 to 70": 3, "70 to 80": 3, "80 to 90": 3, "90 to 100": 2, "over 100": 5}, "percent_of_heat_by_branch": {"1": 28, "2": 29, "3": 24, "4": 3, "5": 2, "6": 1, "7 to 36": 14}, "modes_that_carry_the_most_heat": [{"branch": 3, "at": "q = (1/9, 1/5, 0)", "equivalent_wavevectors": 4, "frequency_cm-1": 33, "speed_km_per_s": 4.5, "lifetime_ps": 760, "percent_of_heat": 3.4}, {"branch": 3, "at": "q = (0, 1/5, 1/9)", "equivalent_wavevectors": 4, "frequency_cm-1": 33, "speed_km_per_s": 4.4, "lifetime_ps": 770, "percent_of_heat": 3.3}, {"branch": 3, "at": "q = (1/9, 0, 0)", "equivalent_wavevectors": 2, "frequency_cm-1": 26, "speed_km_per_s": 4.9, "lifetime_ps": 810, "percent_of_heat": 2.5}, {"branch": 3, "at": "q = (0, 1/5, 0)", "equivalent_wavevectors": 2, "frequency_cm-1": 24, "speed_km_per_s": 4.6, "lifetime_ps": 880, "percent_of_heat": 2.5}, {"branch": 3, "at": "q = (1/9, 1/5, −1/9)", "equivalent_wavevectors": 4, "frequency_cm-1": 38, "speed_km_per_s": 4.7, "lifetime_ps": 490, "percent_of_heat": 2.4}, {"branch": 3, "at": "q = (0, 0, 1/9)", "equivalent_wavevectors": 2, "frequency_cm-1": 26, "speed_km_per_s": 4.8, "lifetime_ps": 690, "percent_of_heat": 2.1}, {"branch": 3, "at": "q = (1/9, 0, −1/9)", "equivalent_wavevectors": 2, "frequency_cm-1": 25, "speed_km_per_s": 4.2, "lifetime_ps": 760, "percent_of_heat": 1.7}, {"branch": 1, "at": "q = (1/9, 1/5, 0)", "equivalent_wavevectors": 4, "frequency_cm-1": 18, "speed_km_per_s": 2.8, "lifetime_ps": 810, "percent_of_heat": 1.4}], "heat_capacity_weighted_anharmonic_linewidth_percent_of_frequency": 0.38, "cubic_forces_at_classical_thermal_displacements_percent_of_harmonic": 17, "four_phonon_percent_of_heat_carrying_phonons_scattering": 18, "tunnelling_percent_of_conductivity": null}, "structure": {"cell": {"a": 7.518, "b": 13.024, "c": 7.519, "beta": 109.38}, "sites": [["Ga", "4a", 0, 0.0828, 0], ["Al", "4a", -0.0003, 0.2496, 0.5], ["Al", "4a", 0.0005, 0.4165, 1.0003], ["Sb", "4a", 0.1244, 0.0826, 0.3736], ["Sb", "4a", 0.1244, 0.2489, 0.8752], ["Sb", "4a", 0.1266, 0.4166, 0.3756]], "relaxed_in": "r²SCAN+rVV10", "starting_structure": "a calculated one from the Alexandria database"}, "ground_state": {"method": "r²SCAN+rVV10", "program": "dft", "energy_above_hull_meV_per_atom": 3, "magnetic_order": "none"}, "notes_on_the_results": {"notes": ["The direction of the lowest principal value lies 13° from c.", "The conductivity would be 27% higher without four-phonon scattering, and 2% higher in the relaxation-time approximation.", "Our own correction for the longest sound waves, which phono3py's mesh samples poorly, gives 13% of the conductivity.", "By the fitted force constants, the lowest optical mode at Γ is 48 cm⁻¹, moving the atoms mostly along b, with 74% of its kinetic energy on Sb (26% on Sb2 and 25% on Sb1) and 17% on Ga; and the lowest mode of the waves that double the cell, at q = (0, 0, 1/2), is 41 cm⁻¹, with 74% of its kinetic energy on Sb (25% on Sb1 and 25% on Sb2) and 17% on Ga.", "A separate calculation of its harmonic spectrum, by frozen waves, found no imaginary mode at its own wavevectors."]}, "run_times": {"this_property": ["Drawing of randomly displaced supercells: 2 s on 4 vCPUs (AMD EPYC).", "r²SCAN+rVV10 single point, 146 runs: from 8 s (36 atoms, 6 k-points) to 56 s (60 atoms, 18 k-points) on 16 vCPUs (AMD EPYC), summing to 37 min.", "r²SCAN DFPT permittivity and Born charges with their ground state (12 atoms, 4×4×4 k-mesh, 6×6×6 k-mesh for the density and further k-points of its own for the field's response): 4.2 min on 16 vCPUs (AMD EPYC).", "phono3py and FourPhonon, phonon Boltzmann transport with three-phonon scattering and randomly sampled four-phonon processes, after a fit of force constants to given forces (12 atoms, 810 three-phonon q-points): 8.5 min on 16 vCPUs (AMD EPYC).", "Together these used 13 vCPU-hours."]}}